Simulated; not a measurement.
{"series": "The ions of CoX3, in the gas", "what_changes": "the ligand X", "about": "These values are gathered from the members' own records, and the series may have further members that aren't given here. A pair of members is compared in the methods that have both. The methods disagree on it if two put it in opposite orders, each by more than any stated margin, and it's otherwise too close to tell if one is within that margin. Signs are counted likewise. A percentage is null where the mean size is within the margin. Agreement between methods doesn't show that they're right.", "quantities": [{"quantity": "the vertical ionisation energy, in eV", "methods_and_checks": ["Single points in PySCF, in a triple-zeta basis with diffuse functions (quadruple zeta for CCSD(T)), on ωB97X-D3(BJ) structures, with a shared spin–orbit shift and, unless the value is vertical, zero-point energy. A member may never have been made. The check that follows covers only the members that are marked as within it. On 24 measured vertical ionisation energies of transition metals' compounds (d⁰ and d¹⁰ halides and oxides, metallocenes and two carbonyls), ωB97M-V is off by a mean of 0.22 eV (2.3%), which passes the limit of 5% that was set beforehand, as do its trends."], "members": [{"member": "CoF3 (X = F)", "note": "CCSD(T) is unsure, since its triples move it by 0.61 eV for this value.", "ωB97M-V": 13.43, "PBE0-D3(BJ)": 13.14, "r²SCAN-D4": 12.45, "B2GP-PLYP-D3(BJ)": 13.54, "CCSD(T)": 13.5}, {"member": "CoCl3 (X = Cl)", "ωB97M-V": 11.4, "PBE0-D3(BJ)": 11.08, "r²SCAN-D4": 10.67, "B2GP-PLYP-D3(BJ)": 11.5, "CCSD(T)": 11.28}, {"member": "CoBr3 (X = Br)", "ωB97M-V": 10.24, "PBE0-D3(BJ)": 10.11, "r²SCAN-D4": 10.08, "B2GP-PLYP-D3(BJ)": 10.04, "CCSD(T)": 10.32}, {"member": "CoI3 (X = I)", "ωB97M-V": 8.88, "PBE0-D3(BJ)": 8.87, "r²SCAN-D4": 8.87, "B2GP-PLYP-D3(BJ)": 8.73, "CCSD(T)": 8.95}, {"member": "Co(OAc)3 (X = OAc, acetato)", "note": "ωB97M-V lies 0.35 eV outside the other functionals' range for this value, so the main value is unsure. In smaller compounds of transition metals where it did so, CCSD(T) usually lay towards the others. In the reference determinant of B2GP-PLYP-D3(BJ), Co(OAc)3⁺ at the neutral's structure is a mixture of spins (⟨S²⟩ is 1.54, against 0.75 for a pure doublet), which makes B2GP-PLYP-D3(BJ) less sure.", "ωB97M-V": 9.55, "PBE0-D3(BJ)": 8.93, "r²SCAN-D4": 8.4, "B2GP-PLYP-D3(BJ)": 9.2}, {"member": "Co(acac)3 (X = acac, acetylacetonato)", "ωB97M-V": 7.94, "PBE0-D3(BJ)": 7.57, "r²SCAN-D4": 7.03, "B2GP-PLYP-D3(BJ)": 8.0}], "agreement": {"margin": 0.05, "all methods": {"on_each_member's_sign": {"agree": 6, "disagree": 0}, "on_each_pair's_order": {"agree": 14, "disagree": 1}}, "PBE0-D3(BJ) against ωB97M-V": {"on_each_member's_sign": {"agree": 6, "disagree": 0}, "on_each_pair's_order": {"agree": 15, "disagree": 0}, "mean_difference": -0.29, "mean_absolute_difference_as_percent_of_the_mean_size": 2.8, "mean_absolute_difference_in_changes_between_members_as_percent_of_their_mean_size": 10.6}, "r²SCAN-D4 against ωB97M-V": {"on_each_member's_sign": {"agree": 6, "disagree": 0}, "on_each_pair's_order": {"agree": 14, "disagree": 1}, "mean_difference": -0.657, "mean_absolute_difference_as_percent_of_the_mean_size": 6.4, "mean_absolute_difference_in_changes_between_members_as_percent_of_their_mean_size": 23.4}, "B2GP-PLYP-D3(BJ) against ωB97M-V": {"on_each_member's_sign": {"agree": 6, "disagree": 0}, "on_each_pair's_order": {"agree": 15, "disagree": 0}, "mean_difference": -0.0717, "mean_absolute_difference_as_percent_of_the_mean_size": 1.6, "mean_absolute_difference_in_changes_between_members_as_percent_of_their_mean_size": 9.6}, "CCSD(T) against ωB97M-V": {"on_each_member's_sign": {"agree": 4, "disagree": 0}, "on_each_pair's_order": {"agree": 6, "disagree": 0}, "mean_difference": 0.025, "mean_absolute_difference_as_percent_of_the_mean_size": 0.8, "mean_absolute_difference_in_changes_between_members_as_percent_of_their_mean_size": 4.1}}}, {"quantity": "the adiabatic ionisation energy, in eV", "methods_and_checks": ["Single points in PySCF, in a triple-zeta basis with diffuse functions (quadruple zeta for CCSD(T)), on ωB97X-D3(BJ) structures, with a shared spin–orbit shift and, unless the value is vertical, zero-point energy. A member may never have been made. Each ion has the lowest form that any start reached. Other isomers weren't searched for, and may lie lower. The check that follows covers only the members that are marked as within it. On 23 measured adiabatic ionisation energies of transition metals' compounds (small oxides, carbonyls, Cp compounds and three monofluorides), ωB97M-V is off by a mean of 0.22 eV (2.9%), which passes the limit of 5% that was set beforehand, as do its trends."], "members": [{"member": "CoF3 (X = F)", "note": "CCSD(T) is unsure, since its triples move it by 0.64 eV for this value. The quartet of CoF3⁺ lies too close to its sextet to be sure of its spin.", "ωB97M-V": 13.33, "PBE0-D3(BJ)": 13.04, "r²SCAN-D4": 12.41, "B2GP-PLYP-D3(BJ)": 13.1, "CCSD(T)": 13.31}, {"member": "CoCl3 (X = Cl)", "note": "CoCl3⁺ has 1 new Cl–Cl contact at a bonding distance (2.00 Å). So this value isn't comparable with an intact ion's. In r²SCAN-D4 the adiabatic ionisation energy is above the vertical one, by up to 0.81 eV in electronic energy, which a method's own lowest structures and states couldn't give. These are single points on ωB97X-D3(BJ)'s, so at least one of the two values is poor there. In r²SCAN-D4, CoCl3⁺ slid away from the electronic state that it started in.", "ωB97M-V": 10.55, "PBE0-D3(BJ)": 10.81, "r²SCAN-D4": 11.45, "B2GP-PLYP-D3(BJ)": 10.74, "CCSD(T)": 10.87}, {"member": "CoBr3 (X = Br)", "note": "CoBr3⁺ has 1 new Br–Br contact at a bonding distance (2.30 Å). So this value isn't comparable with an intact ion's. In r²SCAN-D4 the adiabatic ionisation energy is above the vertical one, by up to 0.28 eV in electronic energy, which a method's own lowest structures and states couldn't give. These are single points on ωB97X-D3(BJ)'s, so at least one of the two values is poor there.", "ωB97M-V": 9.51, "PBE0-D3(BJ)": 9.8, "r²SCAN-D4": 10.41, "B2GP-PLYP-D3(BJ)": 9.81, "CCSD(T)": 9.82}, {"member": "CoI3 (X = I)", "note": "CoI3⁺ has 1 new I–I contact at a bonding distance (2.65 Å). So this value isn't comparable with an intact ion's. In r²SCAN-D4 the adiabatic ionisation energy is above the vertical one, by up to 0.15 eV in electronic energy, which a method's own lowest structures and states couldn't give. These are single points on ωB97X-D3(BJ)'s, so at least one of the two values is poor there.", "ωB97M-V": 8.35, "PBE0-D3(BJ)": 8.63, "r²SCAN-D4": 9.2, "B2GP-PLYP-D3(BJ)": 8.8, "CCSD(T)": 8.64}, {"member": "Co(OAc)3 (X = OAc, acetato)", "note": "ωB97M-V lies 0.49 eV outside the other functionals' range for this value, so the main value is unsure. In smaller compounds of transition metals where it did so, CCSD(T) usually lay towards the others. In the reference determinant of B2GP-PLYP-D3(BJ), Co(OAc)3⁺ is a mixture of spins (⟨S²⟩ is 1.25, against 0.75 for a pure doublet), which makes B2GP-PLYP-D3(BJ) less sure.", "ωB97M-V": 9.32, "PBE0-D3(BJ)": 8.75, "r²SCAN-D4": 8.25, "B2GP-PLYP-D3(BJ)": 8.83}, {"member": "Co(acac)3 (X = acac, acetylacetonato)", "note": "In r²SCAN-D4 the adiabatic ionisation energy is above the vertical one, by up to 0.14 eV in electronic energy, which a method's own lowest structures and states couldn't give. These are single points on ωB97X-D3(BJ)'s, so at least one of the two values is poor there. In the reference determinant of B2GP-PLYP-D3(BJ), Co(acac)3⁺ is a mixture of spins (⟨S²⟩ is 0.97, against 0.75 for a pure doublet), which makes B2GP-PLYP-D3(BJ) less sure.", "ωB97M-V": 7.51, "PBE0-D3(BJ)": 7.43, "r²SCAN-D4": 7.14, "B2GP-PLYP-D3(BJ)": 7.62}], "agreement": {"margin": 0.05, "all methods": {"on_each_member's_sign": {"agree": 6, "disagree": 0}, "on_each_pair's_order": {"agree": 14, "disagree": 1}}, "PBE0-D3(BJ) against ωB97M-V": {"on_each_member's_sign": {"agree": 6, "disagree": 0}, "on_each_pair's_order": {"agree": 15, "disagree": 0}, "mean_difference": -0.0183, "mean_absolute_difference_as_percent_of_the_mean_size": 3.0, "mean_absolute_difference_in_changes_between_members_as_percent_of_their_mean_size": 17.7}, "r²SCAN-D4 against ωB97M-V": {"on_each_member's_sign": {"agree": 6, "disagree": 0}, "on_each_pair's_order": {"agree": 14, "disagree": 1}, "mean_difference": 0.0483, "mean_absolute_difference_as_percent_of_the_mean_size": 8.6, "mean_absolute_difference_in_changes_between_members_as_percent_of_their_mean_size": 46.1}, "B2GP-PLYP-D3(BJ) against ωB97M-V": {"on_each_member's_sign": {"agree": 6, "disagree": 0}, "on_each_pair's_order": {"agree": 14, "disagree": 0, "too_close_to_tell": 1}, "mean_difference": 0.055, "mean_absolute_difference_as_percent_of_the_mean_size": 3.0, "mean_absolute_difference_in_changes_between_members_as_percent_of_their_mean_size": 17.7}, "CCSD(T) against ωB97M-V": {"on_each_member's_sign": {"agree": 4, "disagree": 0}, "on_each_pair's_order": {"agree": 6, "disagree": 0}, "mean_difference": 0.225, "mean_absolute_difference_as_percent_of_the_mean_size": 2.3, "mean_absolute_difference_in_changes_between_members_as_percent_of_their_mean_size": 6.5}}}, {"quantity": "the adiabatic electron affinity, in eV", "methods_and_checks": ["Single points in PySCF, in a triple-zeta basis with diffuse functions (quadruple zeta for CCSD(T)), on ωB97X-D3(BJ) structures, with a shared spin–orbit shift and, unless the value is vertical, zero-point energy. A member may never have been made. Each ion has the lowest form that any start reached. Other isomers weren't searched for, and may lie lower. The check that follows covers only the members that are marked as within it. On 36 measured adiabatic electron affinities of transition metals' compounds (mostly oxides and carbonyls, with only two halides), ωB97M-V is off by a mean of 0.20 eV (9.8%), which passes the limit of 12% that was set beforehand, as do its trends."], "members": [{"member": "CoF3 (X = F)", "note": "In B2GP-PLYP-D3(BJ), CoF3⁻ slid away from the electronic state that it started in.", "ωB97M-V": 3.86, "PBE0-D3(BJ)": 3.62, "r²SCAN-D4": 3.14, "B2GP-PLYP-D3(BJ)": 3.96, "CCSD(T)": 3.76}, {"member": "CoCl3 (X = Cl)", "ωB97M-V": 4.62, "PBE0-D3(BJ)": 4.29, "r²SCAN-D4": 3.75, "B2GP-PLYP-D3(BJ)": 4.54, "CCSD(T)": 4.41}, {"member": "CoBr3 (X = Br)", "ωB97M-V": 4.66, "PBE0-D3(BJ)": 4.29, "r²SCAN-D4": 3.74, "B2GP-PLYP-D3(BJ)": 4.43, "CCSD(T)": 4.4}, {"member": "CoI3 (X = I)", "note": "ωB97M-V is 0.41 eV from CCSD(T) for this value, so the main value is unsure.", "ωB97M-V": 4.67, "PBE0-D3(BJ)": 4.25, "r²SCAN-D4": 3.7, "B2GP-PLYP-D3(BJ)": 4.15, "CCSD(T)": 4.26}, {"member": "Co(OAc)3 (X = OAc, acetato)", "ωB97M-V": 3.2, "PBE0-D3(BJ)": 3.25, "r²SCAN-D4": 2.37, "B2GP-PLYP-D3(BJ)": 3.53}, {"member": "Co(acac)3 (X = acac, acetylacetonato)", "ωB97M-V": 2.2, "PBE0-D3(BJ)": 2.22, "r²SCAN-D4": 1.33, "B2GP-PLYP-D3(BJ)": 2.49}], "agreement": {"margin": 0.05, "all methods": {"on_each_member's_sign": {"agree": 6, "disagree": 0}, "on_each_pair's_order": {"agree": 12, "disagree": 0, "too_close_to_tell": 3}}, "PBE0-D3(BJ) against ωB97M-V": {"on_each_member's_sign": {"agree": 6, "disagree": 0}, "on_each_pair's_order": {"agree": 12, "disagree": 0, "too_close_to_tell": 3}, "mean_difference": -0.215, "mean_absolute_difference_as_percent_of_the_mean_size": 6.2, "mean_absolute_difference_in_changes_between_members_as_percent_of_their_mean_size": 20.6}, "r²SCAN-D4 against ωB97M-V": {"on_each_member's_sign": {"agree": 6, "disagree": 0}, "on_each_pair's_order": {"agree": 12, "disagree": 0, "too_close_to_tell": 3}, "mean_difference": -0.863, "mean_absolute_difference_as_percent_of_the_mean_size": 22.3, "mean_absolute_difference_in_changes_between_members_as_percent_of_their_mean_size": 8.7}, "B2GP-PLYP-D3(BJ) against ωB97M-V": {"on_each_member's_sign": {"agree": 6, "disagree": 0}, "on_each_pair's_order": {"agree": 12, "disagree": 0, "too_close_to_tell": 3}, "mean_difference": -0.0183, "mean_absolute_difference_as_percent_of_the_mean_size": 6.7, "mean_absolute_difference_in_changes_between_members_as_percent_of_their_mean_size": 34.2}, "CCSD(T) against ωB97M-V": {"on_each_member's_sign": {"agree": 4, "disagree": 0}, "on_each_pair's_order": {"agree": 3, "disagree": 0, "too_close_to_tell": 3}, "mean_difference": -0.245, "mean_absolute_difference_as_percent_of_the_mean_size": 5.5, "mean_absolute_difference_in_changes_between_members_as_percent_of_their_mean_size": 39.7}}}, {"quantity": "the peak of the total cross section for ionisation by electrons, in Å²", "methods_and_checks": ["The binary-encounter-Bethe (BEB) model, on PySCF's Hartree–Fock orbitals with its threshold moved to DFT's ionisation energy, or on G₀W₀'s levels from ωB97X-D3(BJ). Both have core potentials beyond Ne. On 1 measured peak cross section of a transition metal's compound, BEB on Hartree–Fock's levels is off by 0.30 Å² (2.0%), but that is too few to judge."], "members": [{"member": "CoF3 (X = F)", "BEB on Hartree–Fock's levels": 5.39, "BEB on G₀W₀'s levels": 6.72}, {"member": "CoCl3 (X = Cl)", "BEB on Hartree–Fock's levels": 11.3, "BEB on G₀W₀'s levels": 12.7}, {"member": "CoBr3 (X = Br)", "BEB on Hartree–Fock's levels": 13.6, "BEB on G₀W₀'s levels": 15.3}, {"member": "CoI3 (X = I)", "BEB on Hartree–Fock's levels": 17.3, "BEB on G₀W₀'s levels": 19.2}, {"member": "Co(OAc)3 (X = OAc, acetato)", "BEB on Hartree–Fock's levels": 22.2, "BEB on G₀W₀'s levels": 26.8}, {"member": "Co(acac)3 (X = acac, acetylacetonato)", "BEB on Hartree–Fock's levels": 44.4, "BEB on G₀W₀'s levels": 52.7}], "agreement": {"BEB on G₀W₀'s levels against BEB on Hartree–Fock's levels": {"on_each_member's_sign": {"agree": 6, "disagree": 0}, "on_each_pair's_order": {"agree": 15, "disagree": 0}, "mean_difference": 3.21, "mean_absolute_difference_as_percent_of_the_mean_size": 16.8, "mean_absolute_difference_in_changes_between_members_as_percent_of_their_mean_size": 19.3}}}, {"quantity": "the mean static electronic polarisability, in Å³", "methods_and_checks": ["ωB97M-V without its VV10 term, in PySCF, with all electrons in x2c-TZVPPall and diffuse functions. The polarisability is the electronic part alone, from the dipole in small static fields. The check that follows covers only the members that are marked as within it. On 16 measured polarisabilities (of hydrides, halides, three metallocenes and OsO4), ωB97M-V is off by a mean of 0.31 Å³ (3.6%), which passes the limit of 6% that was set beforehand, as do its trends."], "members": [{"member": "CoF3 (X = F)", "ωB97M-V": 4.49}, {"member": "CoCl3 (X = Cl)", "ωB97M-V": 12.1}, {"member": "CoBr3 (X = Br)", "ωB97M-V": 16.3}, {"member": "CoI3 (X = I)", "ωB97M-V": 24.3}, {"member": "Co(OAc)3 (X = OAc, acetato)", "ωB97M-V": 17.8}, {"member": "Co(acac)3 (X = acac, acetylacetonato)", "ωB97M-V": 36.4}]}]}